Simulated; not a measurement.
{"formula": "TlLaI", "space_group": "R-3m", "property": "electric field gradients and quadrupole couplings", "method": {"name": "r²SCAN+rVV10", "program": "dft", "known_error": "In our tests on 74 crystals, 83 quadrupole couplings of various elements lay typically 10% from the measured ones, and within 25% four times in five, though small ones can be far off."}, "notes": ["The gradients are for atoms at rest. Vzz is the tensor's principal value of largest size. A coupling is the size of eQVzz/h, for the isotope's tabulated quadrupole moment Q (Stone, IAEA, INDC(NDS)-0833, 2021).", "Spin–orbit coupling is left out, which can move the gradients at and beside Tl and I. In our tests it moved some heavy elements' by next to nothing, and Bi's in Bi₂Se₃ by over half.", "We haven't compared a gradient at Tl with measurement, so the known error doesn't cover it.", "The remaining notes are on the crystal's structure and ground state.", "With spin–orbit coupling a gap in r²SCAN+rVV10 is usually too narrow, so it needn't be nearer the real one than the gap without."], "caution": "The crystal's structure or ground state is in some doubt; see the notes after the results.", "values": {"sites": {"Tl": {"Vzz_1e21_V_per_m2": -2.43, "asymmetry": 0.0}, "La": {"Vzz_1e21_V_per_m2": 2.26, "asymmetry": 0.0, "isotope": "139La", "quadrupole_coupling_size_MHz": 11.3, "highest_NQR_line_MHz": 2.42}, "I": {"Vzz_1e21_V_per_m2": -4.36, "asymmetry": 0.0, "Vzz_axis": "along c", "isotope": "127I", "quadrupole_coupling_size_MHz": 72.5, "highest_NQR_line_MHz": 21.8}}}, "structure": {"cell": {"a": 4.712, "c": 34.627}, "sites": [["Tl", "6c", 0, 0, 0.1506], ["La", "6c", 0, 0, 0.4362], ["I", "6c", 0, 0, 0.2858]], "relaxed_in": "r²SCAN+rVV10", "starting_structure": "a calculated one from the Alexandria database"}, "ground_state": {"method": "r²SCAN+rVV10", "program": "dft", "energy_above_hull_meV_per_atom": 0, "magnetic_order": "none"}, "notes_on_the_results": {"notes": ["By Löwdin's projections, I's p orbital along the axis of Vzz holds 1.78 electrons, and the two across it 1.75 each on average. These counts move charge from anions to cations, so they compare only between sites with like neighbours, and to about 0.03 electron. In our tests an imbalance of under 0.2 electron followed the gradient poorly.", "The remaining notes are on the crystal's structure and ground state.", "In r²SCAN+rVV10, a gap as narrow as this crystal's is often half the real one, or less."]}, "run_times": {"this_property": ["r²SCAN+rVV10 single point with electric field gradients (6 atoms, 242 k-points): 20 s on 4 vCPUs (Intel Xeon).", "r²SCAN+rVV10 single point (6 atoms, 242 k-points): 25 s on 4 vCPUs (Intel Xeon).", "Together these used 3.0 vCPU-minutes."]}}